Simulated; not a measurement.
{"formula": "PrCu4Al8", "space_group": "I4/mmm", "property": "optical response and colour of a metal", "method": {"name": "r²SCAN", "program": "our DFT code", "known_error": "In our tests on 21 metals, its reflectance near 633 nm missed the measured one by 4 percentage points in the median, but by 19 to 28 in copper, TiN and AuAl₂, and in an earlier test by 38 in VN."}, "notes": ["The spectrum is that of independent particles, without local fields or spin–orbit coupling. The free electrons' damping isn't calculated, but taken as 0.1 eV. The transitions between bands are smeared by 0.1 eV, and their lifetimes, which would smooth peaks and dips, are left out.", "A reflectance is a flat surface's at normal incidence, and the colour is that of its mirror reflection in daylight. They and ε are means over polarisations. The film is free-standing and has that mean ε, and the sunlight is AM1.5G. The sphere is far smaller than the wavelength, and a value for a range is a mean over photon energy. The dip is the lowest clear local minimum from 390 to 750 nm, and its place is only rough.", "r²SCAN puts the filled d bands of Cu too high, so any transitions from them begin too low, in a true metal by some tenths of an eV. The 4f electrons of Pr are held in the core, so every transition from or to them is missing.", "The lowest plasmon is taken as the first energy at which ε₁ rises through zero with an ε₂ under 2, or under 5 if that zero is sharp. The strongest peak of energy loss can lie far higher. Over 8 eV ε₁ often grazes zero, so the plasmon can be many eV wide, and another zero could have counted. Its energy hasn't been tested against measurement.", "The remaining notes are on the crystal's structure and ground state.", "Pr is calculated as trivalent, with its 4f electrons held in the core, so their moment and levels are left out. Its PAW file is pslibrary's, regenerated with an added f projector that was set by agreement with VASP."], "values": {"unscreened_plasma_energy_of_free_electrons_eV": 4.46, "least_unscreened_plasma_energy_over_polarisations_eV": 4.38, "polarisation_of_plasmon_and_onset": "none, as they are those of the mean ε", "lowest_plasmon_eV": 15.87, "interband_onset_eV": null, "reflectance_percent": {"450 nm": 66, "550 nm": 63, "633 nm": 63, "650 nm": 63}, "permittivity_at_633_nm": {"ε1": -2.7, "ε2": 32}, "dip_in_reflectance": {"wavelength_nm": 600, "reflectance_percent": 62}, "interband_ε2": {"0.5 eV": 85, "0.75 eV": 75, "1 eV": 47, "1.25 eV": 46, "1.5 eV": 36, "2 eV": 31, "3 eV": 21, "5 eV": 6.9}, "plasmonic_quality_−ε1/ε2_at_633_nm": 0.08, "colour_CIELAB": {"L*": 83, "a*": 1, "b*": -2, "C*": 3}, "sunlight_absorbed_by_an_opaque_piece_percent": 34, "daylight_through_a_10_nm_film_percent": 13, "width_of_hyperbolic_range_eV": 0.0, "absorption_of_a_small_sphere_in_water_um2_per_um3": {"400 to 700 nm": 9.1, "700 to 1350 nm": 3.6}, "mean_interband_ε2_from_800_to_2500_nm": 56}, "structure": {"cell": {"a": 8.807, "c": 5.136}, "sites": [["Pr", "2a", 0, 0, 0], ["Cu", "8f", 0.25, 0.25, 0.25], ["Al", "8i", 0.3495, 0, 0], ["Al", "8j", 0.2774, 0.5, 0]], "relaxed_in": "r²SCAN", "starting_structure": "a calculated one from the Materials Project"}, "ground_state": {"method": "r²SCAN", "program": "our DFT code", "energy_above_hull_meV_per_atom": 1, "magnetic_order_without_4f_moments": "none"}, "notes_on_the_results": {"notes": ["The free electrons' plasma energy is 4.46 eV (4.4 across c and 4.6 along c). With the transitions between bands, the lowest plasmon lies at 15.87 eV, where the mean ε₁ rises through zero and ε₂, with the free electrons' part, is 0.39.", "The mean ε₂ of the transitions between bands is already over 1 at 0.3 eV, the lowest energy that is looked at, so no onset is given. A clear window, in which it stays under 1 just above the plasmon, is looked for only where the plasmon lies under 5 eV.", "At 633 nm, by axis, ε is 0.48 + 33i across c and −9.1 + 30i along c. Depending on the polarisation, it reflects 61% across c and 66% along c, a contrast of 4 points by the unrounded values.", "The absorption of a small sphere of it in water has no strong, clear peak between 0.5 and 5 eV, but rises to 64 μm² per μm³ by 5 eV. The sphere's plasmon needs ε₁ near −3.5 and a small ε₂.", "From 1.70 eV to 2.02 eV, ε₁ is negative for one polarisation and positive for another. But to count as hyperbolic it has to be larger in size than ε₂ in both, and no such range is 0.05 eV wide. Within that stretch it comes nearest at 1.84 eV, where ε is 1.5 + 33i across c and −8.5 + 33i along c."]}, "run_times": {"this_property": ["Our DFT code, r²SCAN single point with independent-particle optics (13 atoms, 320 k-points, 66 empty bands): 21 min on 4 vCPUs (AMD EPYC)."]}}